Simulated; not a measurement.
{"formula": "GeNbTe", "space_group": "P4/nmm", "property": "relaxed structure and formation energy", "method": {"name": "r²SCAN+rVV10", "program": "dft", "known_error": "On layered crystals in our tests, it missed measured formation enthalpies by 0.08 eV per atom and volumes by 1.9% on average. Its competing phases and elements may have used any of our builds. Put on one zero, their energies agreed within 0.13 meV per atom in nine of ten, but about one magnetic run in fifty ended in another state."}, "notes": ["A learned potential took the relaxation's first steps, and DFT finished it. No distortion of lower symmetry was looked for, except any that an order of spins or orbitals brings, so the crystal may be unstable against one.", "The values with spin–orbit coupling rest on a further run, with no atom moved. All the others leave it out.", "The hull is built from a list of measured and predicted phases of these elements, in the same method. Most of those were relaxed by a learned potential and then loosely by DFT, which in a few left the potential's cell as it was.", "In our tests the cohesive energies of 22 transition metals missed by 0.4 eV per atom on average, and a compound carries its elements' errors in proportion.", "The states at the Fermi level are averaged over about 0.1 eV.", "The formation energy is relative to diamond Ge, bcc Nb and trigonal Te.", "Our list of phases has no other structure of this formula, so none was compared."], "structure": {"origin_choice": 2, "cell": {"a": 3.619, "c": 10.038}, "sites": [["Ge", "2a", 0.75, 0.25, 0], ["Nb", "2c", 0.25, 0.25, 0.2002], ["Te", "2c", 0.25, 0.25, 0.6628]], "relaxed_in": "r²SCAN+rVV10", "before_relaxation": {"source": "a calculated one from the Alexandria database", "space_group": "P4/nmm", "origin_choice": 2, "cell": {"a": 3.644, "c": 10.417}, "sites": [["Ge", "2a", 0.75, 0.25, 0], ["Nb", "2c", 0.25, 0.25, 0.195], ["Te", "2c", 0.25, 0.25, 0.6718]]}}, "values": {"formation_energy_eV_per_atom": -0.436, "energy_above_hull_meV_per_atom": 59, "cohesive_energy_eV_per_atom": 4.88, "band_gap_eV": 0.0, "states_at_fermi_level_per_eV_per_atom": 0.48, "unenhanced_sommerfeld_coefficient_mJ_per_K2_per_mol_of_atoms": 1.12, "density_g_per_cm3": 7.41, "volume_Å3_per_atom": 21.9, "magnetic_order": "none", "formation_energy_with_spin_orbit_eV_per_atom": -0.433, "band_gap_with_spin_orbit_eV": 0.0, "states_at_fermi_level_with_spin_orbit_per_eV_per_atom": 0.48, "dimensions_of_bonding": 2, "is_polar": false, "nearest_neighbours_Å": {"Ge–Ge": 2.56, "Ge–Nb": 2.7, "Nb–Te": 2.9}, "neighbours": {"Ge": "4 Ge at 2.56 Å and 4 Nb at 2.70 Å", "Nb": "4 Ge at 2.70 Å and 4 Te at 2.90 Å", "Te": "4 Nb at 2.90 Å"}, "shortest_distances_of_other_pairs_Å": {"Nb–Nb": 3.62}, "lowest_mixture_of_other_formulas": [{"formula": "GeNb2Te4", "space_group": "P2_1/c", "share_of_atoms": 0.583, "formation_energy_eV_per_atom": -0.55, "structure_is_from": "the Materials Project"}, {"formula": "NbGe2", "space_group": "P6_222", "share_of_atoms": 0.321, "formation_energy_eV_per_atom": -0.37, "structure_is_from": "the Materials Project"}, {"formula": "Nb5Ge3", "space_group": "I4/mcm", "share_of_atoms": 0.095, "formation_energy_eV_per_atom": -0.579, "structure_is_from": "Alexandria"}], "energy_above_that_mixture_meV_per_atom": 59}, "notes_on_the_results": {"notes": ["Through its 4 Te, Nb shares edges with 4 Nb, and corners with 4 Nb (Nb–Te–Nb 123°). That count leaves out Ge.", "The strongest bonds, judged by their lengths, form layers, and the shortest contact between those is Te–Te at 4.15 Å.", "No lower state came from starting with parallel or opposed spins. The first, coarse run had moments, which died in the relaxation."]}, "run_times": {"relaxation_and_ground_state": ["The learned potential PET-MAD, first guess at the structure, which DFT may not use (6 atoms): 11 s on 4 vCPUs (AMD EPYC).", "r²SCAN+rVV10 single point, 8 runs: from 6 s (6 atoms, 256 k-points, light settings) to 19 s (12 atoms, 128 k-points, spin-polarised, light settings) on 4 vCPUs (AMD EPYC), summing to 1.7 min.", "r²SCAN+rVV10 single point, 2 runs (12 atoms, 128 k-points, spin-polarised, light settings): 7 s each on 16 vCPUs (AMD EPYC).", "r²SCAN+rVV10 relaxation, 3 runs (6 atoms): from 12 s to 13 s (both of those: 300 k-points, spin-polarised, 6 steps) on 16 vCPUs (AMD EPYC), summing to 37 s.", "r²SCAN+rVV10 single point with band energies (6 atoms, 324 k-points, bands at 164 k-points): 8 s on 16 vCPUs (AMD EPYC).", "r²SCAN+rVV10 single point with density of states (6 atoms, 128 k-points, 1,024-point k-mesh for the density of states): 10 s on 4 vCPUs (AMD EPYC).", "r²SCAN+rVV10+SOC single point with density of states (6 atoms, 128 k-points, 1,024-point k-mesh for the density of states): 14 s on 16 vCPUs (AMD EPYC).", "Together these used 28 vCPU-minutes."]}}